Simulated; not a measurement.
{"formula": "Mg4Se3S", "space_group": "R3m", "property": "orbital make-up of the electronic states", "method": {"name": "r²SCAN+rVV10, with Löwdin's projections of the states", "program": "our DFT code", "known_error": "In our tests on 61 crystals, our DFT code and VASP agreed within 0.05 eV on a centre and 1 point on a share nine times in ten, but another choice of orbitals often changes a share by 10 to 60% of itself, and typically moves a centre by 0.1 eV, or by 0.3 for an early metal's d and 0.7 for a metal's p."}, "notes": ["Our DFT code projects the states on free atoms' orbitals, made orthogonal by Löwdin's method, and our own script averages over energy, so counts and shares are approximate.", "A shell's centre is the mean energy of the middle 80% of its filled states, over all its element's atoms, and its marks are the means around their 10% and 90% points. Its count includes its share of the bonds, so a formally empty shell has one too.", "Energies are from the valence-band top, and states are counted down to −17 eV. A shell may have gaps between its marks, so its centre is a mean and needn't be a level. Weight in a distant band can pull a mark far out, and the centre too.", "The shares of the highest filled and the lowest empty state are means over any states that are degenerate with them. Those within 0.3 eV can differ, since a flatter band nearby can outweigh that state.", "These states are calculated without spin–orbit coupling, which would split Se 4p.", "The remaining notes are on the crystal's structure and ground state.", "The gap in r²SCAN+rVV10 is typically 20 to 30% too narrow, by our tests."], "caution": "Some of these results are doubtful; see the notes after them.", "structure": {"cell": {"a": 4.14, "c": 40.621}, "sites": [["Mg", "3a", 0, 0, 0], ["Mg", "3a", 0, 0, 0.2483], ["Mg", "3a", 0, 0, 0.4965], ["Mg", "3a", 0, 0, 0.7447], ["Se", "3a", 0, 0, 0.1851], ["Se", "3a", 0, 0, 0.4334], ["Se", "3a", 0, 0, 0.9368], ["S", "3a", 0, 0, 0.6845]], "relaxed_in": "r²SCAN+rVV10", "starting_structure": "a calculated one from the Materials Project"}, "values": {"filled_shells": {"Se 4p": {"electrons_per_atom": 5.4, "centre_eV": -1.36, "lower_mark_eV": -2.8, "upper_mark_eV": -0.4}, "S 3p": {"electrons_per_atom": 5.4, "centre_eV": -1.8, "lower_mark_eV": -3.0, "upper_mark_eV": -0.8}}, "shares_within_0.3_eV_of_the_valence_band_top_percent": {"Se 4p": 92, "S 3p": 5, "the rest": 2}, "shares_within_0.3_eV_of_the_conduction_band_bottom_percent": {"Se 4p": 3, "S 3p": 1, "the rest": 96}, "shares_of_the_highest_filled_state_percent": {"Se 4p": 97, "S 3p": 1, "the rest": 2}, "shares_of_the_lowest_empty_state_percent": {"the rest": 100}}, "ground_state": {"method": "r²SCAN+rVV10", "program": "our DFT code", "energy_above_hull_meV_per_atom": 39, "magnetic_order": "none"}, "notes_on_the_results": {"notes": ["The rest of the states lies in shells that aren't named, such as most elements' outer s, or in no orbital, as between the atoms. At the conduction-band bottom it is so large that the named shells are a poor description. Most metals' empty p shells aren't projected on, so their neighbours' counts and shares take in part of that weight.", "The remaining notes are on the crystal's structure and ground state.", "Another structure of this formula, one from Alexandria in space group Pmn2_1, lies 11 meV per atom below the crystal."]}, "run_times": {"this_property": ["Our DFT code, r²SCAN+rVV10 single point with density of states (8 atoms, 7×7×7 k-mesh, 16×16×16 k-mesh for the density of states): 40 s on 16 vCPUs (AMD EPYC)."]}}